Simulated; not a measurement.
{"formula": "CaCuN", "space_group": "P4_2/mmc", "property": "point defect", "of": {"defect": "N vacancy"}, "method": {"name": "HSE06 supercell at one k-point, with the atoms held where r²SCAN left them after a search in PBEsol, and corrected for its size", "program": "VASP 6.6.1, with our DFT code for the band gap and the permittivities, and pydefect 0.10.1 for the correction", "known_error": "Seven anion vacancies' levels were 0.5 eV from measured ones on average."}, "caution": "Some of these results are doubtful; see the notes after them.", "structure": {"cell": {"a": 3.667, "c": 6.755}, "sites": [["Ca", "2e", 0, 0, 0.25], ["Cu", "2b", 0.5, 0.5, 0], ["N", "2c", 0, 0.5, 0]], "relaxed_in": "r²SCAN", "starting_structure": "a calculated one from the Alexandria database"}, "values": {"host_band_gap_eV": 1.38, "stable_charges": [1, 0], "transition_levels": [{"charges": "+1/0", "above_valence_band_eV": 1.29, "below_conduction_band_eV": 0.09}]}, "ground_state": {"method": "r²SCAN", "program": "our DFT code", "energy_above_hull_meV_per_atom": 0, "magnetic_order": "none"}, "notes_on_the_results": {"notes": ["Charges from +3 to −1 were calculated, in a supercell of 48 atoms whose images lie 10.0 Å apart. There, at one mean-value k-point, away from Γ, VASP relaxed eleven defect structures with PBEsol, and then, with r²SCAN, the best at each charge that the defect held. A relaxation stops, often at its first step in the second functional, once it is predicted to gain under 4 meV more in the first or 8 meV in the second, and that gain is counted. One that runs out of steps may have up to 50 meV left. The size correction (after Kumagai and Oba) uses a static permittivity of 12.2 to 17.6 by axis, from our DFT code's perturbation theory with r²SCAN. That functional gives this crystal a direct gap of only 0.51 eV, so the permittivity is a rough one, from a coarse k-mesh that avoids the points of high symmetry.", "VASP then ran HSE06 on three of the defect's structures and on the perfect cell, with the atoms held. Those are the states that were stable in r²SCAN or might become so, and the hybrid hasn't tested any other charge. The valence-band top is the perfect cell's highest level, moved by r²SCAN's step from its k-point to the true top, and the gap of 1.4 eV is HSE06's by our DFT code.", "As the Fermi level rises through the gap, the defect's charge goes from +1 to 0. (+1/0) lies 1.29 eV above the valence-band top and 0.09 eV below the conduction-band bottom. No negative state was found to be stable in the gap (though the crossing (0/−1) lies only 0.31 eV inside the conduction band).", "Counting from the valence-band top, the study from r²SCAN's energies, in the same gap, has (+1/0) at 1.20 eV.", "At a charge of +1, its 2 nearest Cu (at first 1.83 Å away) move about 0.1 Å inwards. At a charge of 0, with one unpaired electron and 48% of the atoms' spin on two Cu, its 2 nearest Cu (at first 1.83 Å away) move about 0.05 Å inwards.", "The remaining notes are on the crystal's structure and ground state.", "In r²SCAN, a gap as narrow as this crystal's is often half the real one, or less."]}, "run_times": {"this_property": ["Our DFT code, r²SCAN single point (6 atoms, 100 k-points): 5 s on 4 vCPUs (Intel Xeon).", "Our DFT code, HSE06 single point with band energies (6 atoms, 216 k-points, bands at 2 k-points): 54 s on 16 vCPUs (Intel Xeon).", "Our DFT code, r²SCAN single point with band energies (6 atoms, 216 k-points, bands at 4 k-points): 5 s on 4 vCPUs (Intel Xeon).", "Our DFT code, r²SCAN DFPT permittivity and Born charges with their ground state (6 atoms, 108 k-points): 2.1 min on 4 vCPUs (Intel Xeon).", "Our DFT code, r²SCAN DFPT Γ-point phonons with their ground state (6 atoms, 108 k-points): 4.4 min on 4 vCPUs (Intel Xeon).", "pydefect, finite-size charge corrections, 13 runs: 1 to 3 s each on 4 vCPUs (AMD EPYC), summing to 32 s.", "Its runs, timed or not, include those on the perfect crystal, and the semilocal search for the defect's structures."]}}